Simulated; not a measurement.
{"formula": "Rb3K5Cl8", "space_group": "R-3m", "property": "refractive index and optical absorption", "method": {"name": "r²SCAN+rVV10 by independent particles, moved to HSE06's gap, without excitons, local fields, phonons or spin–orbit coupling", "program": "dft", "known_error": "In our tests on 54 crystals with direct gaps over 1.2 eV, it missed the refractive index measured below the gap by 3% on average, while Abbe numbers were about a quarter too high, and absorption near the edge was often only half the measured."}, "notes": ["The onsets rest on HSE06's gap, which is too narrow in such halides, and leave out excitons, which lower a real edge and so take back part of that error. In our tests on five, that gap lay from 1.5 eV under the measured edge of absorption to 0.3 above it.", "The remaining notes are on the crystal's structure and ground state.", "The gap of a halide in r²SCAN+rVV10 is typically 25 to 35% too narrow, by our tests."], "values": {"refractive_index_at_long_wavelengths": 1.54, "electronic_permittivity": 2.39, "refractive_index_at_589_nm": 1.56, "birefringence_at_long_wavelengths": 0.0, "birefringence_at_589_nm": 0.0, "abbe_number": 51, "onset_of_direct_absorption_at_1_per_μm_eV": 6.49, "onset_above_band_gap_eV": 0.01, "onset_of_direct_absorption_at_10_per_μm_eV": 7.24, "direct_absorption_at_589_nm_per_μm": 0, "efficiency_of_an_ideal_solar_cell_0.5_μm_thick_by_direct_absorption_percent": 0.0}, "structure": {"cell": {"a": 8.981, "c": 22.029}, "sites": [["Rb", "9d", 0.5, 0, 0.5], ["K", "3a", 0, 0, 0], ["K", "3b", 0, 0, 0.5], ["K", "9e", 0.5, 0, 0], ["Cl", "6c", 0, 0, 0.2547], ["Cl", "18h", 0.1637, 0.8363, 0.5864]], "relaxed_in": "r²SCAN+rVV10", "starting_structure": "a calculated one from the Alexandria database"}, "ground_state": {"method": "r²SCAN+rVV10", "program": "dft", "energy_above_hull_meV_per_atom": 6, "magnetic_order": "none"}, "notes_on_the_results": {"notes": ["Every transition is moved up by 0.80 eV, which makes the least direct gap 6.47 eV, as in HSE06. That is also its band gap.", "The transition across r²SCAN+rVV10's least direct gap, at Γ, is allowed: its Kane energy 2|p|²/m is 6.48 eV, as a mean over polarisations. That is summed over the 3 transitions within about 0.03 eV of the lowest.", "The polarisations' onsets lie close together: their spread, from where one reaches 1 per μm to where all do, is 0.01 eV.", "Up to 13 eV, the mean ε₂, smoothed by 0.1 eV, has peaks of 3.8 at 9.3 eV and 4.4 at 11.7 eV."]}, "run_times": {"this_property": ["HSE06 single point with band energies (16 atoms, 16 k-points, bands at 2 k-points): 26 s on 16 vCPUs (AMD EPYC).", "r²SCAN+rVV10 single point with independent-particle optics (16 atoms, 50 k-points, 161 bands, k·p interpolation between the k-points): 63 s on 4 vCPUs (AMD EPYC).", "r²SCAN+rVV10 single point with independent-particle optics (16 atoms, 50 k-points, 1 k-point for the optics, 55 empty bands): 34 s on 4 vCPUs (AMD EPYC).", "Together these used 13 vCPU-minutes."]}}